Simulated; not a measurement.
{"formula": "CuNi3O4", "space_group": "Cmmm", "property": "band gap and magnetic moments under pressure", "method": {"name": "r²SCAN+U (U = 2.4 eV on Ni), from cells of slightly less and more volume with the shape and atoms relaxed, at 0 K", "program": "dft", "known_error": "In our tests of r²SCAN on nine mostly stiff crystals without moments, the gap's dE/d ln V was on average 1.0 eV from the measured one and its dE/dP 7 meV per GPa, though a soft crystal's error per GPa can be many times that, and those tests say nothing of a magnet's slopes."}, "notes": ["The remaining notes are on the crystal's structure and ground state.", "r²SCAN binds monovalent Cu in oxides too weakly against divalent Cu and the metal, by about 0.1 eV for each Cu atom in our test against measurement. So it makes Cu₂O unstable against CuO and Cu, though the real one is stable.", "r²SCAN+U can choose the wrong magnetic order, or give one to a crystal that really has none."], "caution": "The crystal's structure or ground state is in some doubt; see the notes after the results.", "values": {"gap_slope_with_pressure_meV_per_GPa": -22.8, "gap_slope_with_log_volume_eV": 4.31, "least_direct_gap_slope_with_log_volume_eV": 3.56, "log_moment_slope_with_log_volume": 0.16, "hydrostatic_bulk_modulus_GPa": 189}, "structure": {"cell": {"a": 5.825, "b": 8.785, "c": 2.901}, "sites": [["Cu", "2a", 0, 0, 0], ["Ni", "2b", 0.5, 0, 0], ["Ni", "4f", 0.25, 0.25, 0.5], ["O", "4h", 0.236, 0, 0.5], ["O", "4i", 0, 0.2718, 0]], "relaxed_in": "r²SCAN+U (U = 2.4 eV on Ni)", "starting_structure": "a calculated one from the Materials Project"}, "ground_state": {"method": "r²SCAN+U", "program": "dft", "energy_above_hull_meV_per_atom": 48, "band_gap_eV": 0.5, "magnetic_order": "antiferromagnetic", "kind_of_order_is_decided_in_this_method": false}, "notes_on_the_results": {"notes": ["With 2% less and more volume (steps of 0.02 in ln V), and the shape and atoms relaxed, in the same magnetic order, the pressure changes by +3.97 and −3.59 GPa, which is a bulk modulus of 189 GPa. Each 1% of volume changes a by 0.22%, b by 0.56% and c by 0.22%.", "The r²SCAN+U gap changes by −88 meV when squeezed and by +84 meV when stretched, so dE/d ln V is 4.31 eV and dE/dP is −22.8 meV per GPa.", "The least direct gap changes by −73 meV when squeezed and by +69 meV when stretched, so its dE/d ln V is 3.56 eV and its dE/dP is −18.9 meV per GPa.", "The integral of the spin density's size, which is 0.77 μB per atom, changes by −0.33% when squeezed and by +0.31% when stretched, so d ln m/d ln V is 0.16.", "The remaining notes are on the crystal's structure and ground state.", "The magnetic order is undecided, since the lowest states are too close to rank with confidence.", "The gap depends on the order: in r²SCAN+U and on the same k-points, another state, with a net moment of 1.0 μB per formula unit, has a gap that is 0.07 eV narrower.", "The crystal has moments on Cu, which has no U, and in our tests on such compounds the gap in r²SCAN+U was typically a third of HSE06's."]}, "run_times": {"this_property": ["r²SCAN+U relaxation in a fixed cell, 7 runs (16 atoms, 245 k-points, spin-polarised): from 14 s (1 step) to 28 s (4 steps) on 16 vCPUs (AMD EPYC), summing to 2.4 min.", "r²SCAN+U single point with band energies, 3 runs (16 atoms, 245 k-points, bands at 76 k-points, spin-polarised): 13 to 18 s each on 16 vCPUs (AMD EPYC), summing to 45 s.", "Together these used 51 vCPU-minutes."]}}